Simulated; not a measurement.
{"formula": "RbNa(BF4)2", "space_group": "R-3m", "property": "effective masses", "method": {"name": "r²SCAN without spin–orbit coupling or phonons, as the bare bands' conductivity masses, averaged over each edge's carriers at 300 K", "program": "The DFT code and BoltzTraP2 26.3.1", "known_error": "We have no test on bands as narrow as its holes', whose masses depend strongly on the functional, and whose real carriers often hop as small polarons, while in our tests the electrons' masses of 12 semiconductors were 8% off HSE06's."}, "notes": ["A carrier's mass is the harmonic mean over directions.", "The distance to the next band is the least at one k-point, among the states within 0.1 eV of the edge.", "Coordinates of k are in the reciprocal axes of the conventional cell.", "The remaining notes are on the crystal's structure and ground state.", "The gap of a halide in r²SCAN is typically 25 to 35% too narrow, by our tests."], "values": {"electron_mass_mₑ": 0.59, "electron_masses_by_direction_mₑ": {"in the ab plane": 0.58, "along c": 0.61}, "electron_density_of_states_mass_mₑ": 0.59, "effective_density_of_conduction_states_at_300_K_per_cm3": 1.1e+19, "conduction_bottom_at": "Γ", "distance_to_the_next_conduction_band_eV": 3.06, "hole_mass_mₑ": 15, "hole_masses_by_direction_mₑ": {"in the ab plane": 15, "along c": 14}, "hole_density_of_states_mass_mₑ": 25, "effective_density_of_valence_states_at_300_K_per_cm3": 3.1e+21, "valence_top_at": "zone-boundary point k = (0.5, 0, 0.5)", "distance_to_the_next_valence_band_eV": 0.0}, "structure": {"cell": {"a": 5.295, "c": 18.954}, "sites": [["Rb", "3a", 0, 0, 0], ["Na", "3b", 0, 0, 0.5], ["B", "6c", 0, 0, 0.2272], ["F", "6c", 0, 0, 0.1537], ["F", "18h", 0.1443, 0.8557, 0.2521]], "relaxed_in": "r²SCAN", "starting_structure": "a calculated one, made by putting other elements into a structure from the Materials Project or the Crystallography Open Database and relaxing it with the learned potential PET-OMat"}, "ground_state": {"method": "r²SCAN", "program": "dft", "energy_above_hull_meV_per_atom": 0, "magnetic_order": "none"}, "run_times": {"this_property": ["r²SCAN single point with band energies, 2 runs (12 atoms, 108 k-points): 7 s (bands at 56 k-points) and 8 s (bands at 49 k-points) on 4 vCPUs (Intel Xeon).", "r²SCAN single point with band energies, 3 runs (12 atoms, 108 k-points): from 4 s (bands at 189 k-points) to 8 s (bands at 320 k-points) on 16 vCPUs (Intel Xeon), summing to 18 s.", "BoltzTraP2, band interpolation and Boltzmann transport (12 atoms, 7 bands, 254 irreducible k-points): 13 s on 4 vCPUs (Intel Xeon).", "Together these used 6.7 vCPU-minutes."]}}